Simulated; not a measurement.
{"formula": "Hf2ZrPt4Sb4", "space_group": "I-42m", "property": "Pockels effect", "method": {"name": "r²SCAN perturbation theory for χ⁽²⁾, the Raman tensors, the Born charges and the vibrations at Γ, in a clamped cell at 0 K and at low optical frequency", "program": "The DFT code, with our own scripts for combining those by Veithen, Gonze and Ghosez's formula", "known_error": "In our tests on three crystals whose gaps in r²SCAN are under 1.5 eV, CdSe's r was 0.9 times the measured one, GaAs's 1.4 times, and CuCl's had the wrong sign."}, "notes": ["r is in Voigt's notation, with x, y and z along a, b and c. Symmetry gives the entries that aren't listed, and all change sign in the inverted crystal.", "Each largest value is over all polarisations of the light and directions of the field. The field's sense, which isn't given, is the one that makes r positive, and its parts' signs follow that.", "A field E changes the refractive index n by −n³rE/2.", "The values leave out spin–orbit coupling.", "The remaining notes are on the crystal's structure and ground state.", "The gap in r²SCAN is typically 20 to 30% too narrow, by our tests.", "With spin–orbit coupling a gap in r²SCAN is usually too narrow, so it needn't be nearer the real one than the gap without."], "values": {"largest_r_pm_per_V": 2.45, "largest_n3r_pm_per_V": 151, "largest_n3r_over_the_permittivity_along_the_field_pm_per_V": 8.3, "of_the_largest_r": {"light_polarised": "at θ = 54° from z and φ = 45° from x", "field": "at θ = 56° from z and φ = 45° from x", "electrons_part_pm_per_V": 3.16, "ions_part_pm_per_V": -0.71, "clamped_permittivity_along_the_field": 18.2, "vibrations_that_give_most": [{"frequency_cm-1": 165, "part_pm_per_V": -0.38, "kinetic_energy": "50% on Pt, 28% on Sb and 21% on Hf"}, {"frequency_cm-1": 163, "part_pm_per_V": -0.1, "kinetic_energy": "61% on Sb and 38% on Pt"}, {"frequency_cm-1": 181, "part_pm_per_V": -0.09, "kinetic_energy": "39% on Sb, 37% on Hf, 13% on Pt and 11% on Zr"}]}, "r_pm_per_V": {"r41": 2.15, "r63": 2.08}, "electrons_parts_pm_per_V": {"r41": 2.77, "r63": 2.67}, "ions_parts_pm_per_V": {"r41": -0.62, "r63": -0.59}, "refractive_indices_for_light_polarised": {"across c": 3.973, "along c": 3.904}}, "structure": {"cell": {"a": 6.371, "c": 12.482}, "sites": [["Hf", "4d", 0, 0.5, 0.25], ["Zr", "2a", 0, 0, 0], ["Pt", "8i", 0.2358, 0.2358, 0.1321], ["Sb", "4c", 0, 0.5, 0], ["Sb", "4e", 0, 0, 0.2662]], "relaxed_in": "r²SCAN", "starting_structure": "a calculated one from the Open Quantum Materials Database"}, "ground_state": {"method": "r²SCAN", "program": "dft", "energy_above_hull_meV_per_atom": 0, "magnetic_order": "none"}, "notes_on_the_results": {"notes": ["The electrons' response keeps r²SCAN's own gap, which is about 1.3 eV on its k-mesh, though a mesh can miss the band edges. The cell is clamped, as above its acoustic resonances, so the part that a piezoelectric strain adds is left out.", "The product n³r is largest for about the same light and field as r.", "The ratio of n³r to the clamped permittivity along the field is largest for about the same light and field as r."]}, "run_times": {"this_property": ["r²SCAN DFPT Raman tensors and χ⁽²⁾ with their ground state (11 atoms, 4×4×4 k-mesh, 7×7×7 k-mesh for the density and further k-points of its own for the field's response): 1.7 min on 16 vCPUs (AMD EPYC).", "r²SCAN DFPT Γ-point phonons, permittivity and Born charges with their ground state (11 atoms, 75 k-points, further k-points of its own for the field's response): 86 s on 16 vCPUs (AMD EPYC).", "Together these used 50 vCPU-minutes."]}}